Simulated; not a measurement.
{"series": "XPS shifts: pairs of H in oxygen vacancies in amorphous In–Ga oxide (In:Ga = 1:1)", "what_changes": "the site", "about": "These values are gathered from the members' own records, and the series may have further members that aren't given here. A pair of members is compared in the methods that have both. The methods disagree on it if two put it in opposite orders, each by more than any stated margin, and it's otherwise too close to tell if one is within that margin. Signs are counted likewise. A percentage is null where the mean size is within the margin. Agreement between methods doesn't show that they're right.", "quantities": [{"quantity": "the change from the perfect film in the mean initial-state shift of the O within 4 Å of the defect at charge 0, in eV", "methods_and_checks": ["Plane-wave PAW DFT in VASP 6.6.1, with the potentials In_d, Ga_d_GW, Zn, O and H, at 450 eV, in a periodic amorphous cell of about 72 metal atoms, made self-consistent at the one k-point (¼, ¼, ¼). Each run begins with a rough one in PBEsol, which in a charged cell gives a BRMIX warning, as it starts from neutral atoms. Every run is a single point at a structure that r²SCAN relaxed in our DFT code, in a cell that a learned potential had quenched. A defect's structure is a minimum from a search about one site. It needn't be the lowest there, nor its charge the stable one. The cell has one defect for about 100 O, and a uniform background cancels any charge. Its O are matched to the perfect film's by the least movement, which also names any vacant site, and a distance from the defect is from the nearest of that site and its H. r²SCAN and LAK are meta-GGAs, and HSE06 is a screened hybrid. A shift is a core electron's binding energy, as XPS sees it, less its element's mean in the perfect cell. An initial-state shift has no hole, and is that of the depth of r²SCAN's 1s level, for the metals too. A shift with the hole comes from the cost in total energy of taking an electron from one atom's O 1s, In 3d, Ga 2p or Zn 2p shell and out of the cell, while the valence electrons relax, without spin, and the atoms and the other core electrons are held. That cost less the 1s level's depth is set against its mean over eight O, or two atoms of that metal, drawn at random from the perfect cell, and the difference is added to the initial-state shift. A defect's cell is aligned with the perfect one on the levels of the half of the atoms that lie furthest from the defect. The atoms described are any hydroxyl's O, the nearest metal to any H on metal and, where electrons are trapped, the nearby metal or pair of metals whose spheres gain most s electrons in r²SCAN. Beside an H, those must also match the metals that hold the electrons in our DFT code. If that leaves no O or no metal, the most changed one is added, which is that within 4 Å whose 1s level the defect moves most, up or down. In, Ga and Zn count as bonded to O within 2.65, 2.35 and 2.5 Å, and to H within 2.45, 2.2 and 2.25, and H to O within 1.3. An initial-state shift can have the wrong sign beside a defect: in our first 450 or so defects, r²SCAN's hole added 0.4 to 1.0 eV at a hydroxyl, and took 0.3 to 1.0 eV from a metal with trapped electrons, 0.2 ± 0.1 from a hydride's metal and 0.1 ± 0.2 from an O beside a vacancy. Beside a charged defect that was alone, with no free carriers, the shifts would be roughly 0.2 eV higher for each positive charge and lower for each negative one, which can be 100% of them, and that isn't added. The few drawn atoms leave the zero of the shifts with a hole unsure by about 0.04 eV, or 8% of a shift of 0.5 eV. In five defects' cells, a cutoff of 600 eV or four k-points moved r²SCAN's shifts by at most 0.01 eV, or 2% of their mean size. Between gases, such shifts were within about 5% of those of PySCF with all electrons, though each metal had only two or three gases. No larger cell was tried, and no second code has repeated a film. Against hydroxyls' measured O 1s shifts in eight crystalline hydroxides and oxyhydroxides, r²SCAN's were 14% (0.16 eV) off on average, mostly too small, which passes our bar of 25%. LAK's and HSE06's were 12% off. In amorphous InGaZnO₄, ZnGa₂O₄ and ZnAl₂O₄, seven separations of O 1s from a metal's line, less the same in that metal's own oxide, were 92% (0.23 eV) off in r²SCAN, which misses that bar, though the sources themselves scatter by 0.1 to 0.3 eV. The shifts of metal–metal bonds in GaSe and InSe had the right sign and were 33% too small, but are too few for a test. No shift at a vacancy or a hydride was checked."], "members": [{"member": "cell 1, site 140", "note": "Its form leaves a lasting rearrangement of the film.", "r²SCAN": -0.11}, {"member": "cell 2, site 133", "r²SCAN": 0.0}, {"member": "cell 3, site 111", "r²SCAN": 0.0}, {"member": "cell 4, site 131", "r²SCAN": 0.01}, {"member": "cell 5, site 122", "r²SCAN": 0.02}, {"member": "cell 6, site 79", "r²SCAN": 0.03}, {"member": "cell 7, site 116", "note": "Its form leaves a lasting rearrangement of the film.", "r²SCAN": 0.02}, {"member": "cell 8, site 73", "r²SCAN": -0.02}]}, {"quantity": "the change from the perfect film in the number of the cell's O with an initial-state shift of over +0.8 eV at charge 0", "methods_and_checks": ["Plane-wave PAW DFT in VASP 6.6.1, with the potentials In_d, Ga_d_GW, Zn, O and H, at 450 eV, in a periodic amorphous cell of about 72 metal atoms, made self-consistent at the one k-point (¼, ¼, ¼). Each run begins with a rough one in PBEsol, which in a charged cell gives a BRMIX warning, as it starts from neutral atoms. Every run is a single point at a structure that r²SCAN relaxed in our DFT code, in a cell that a learned potential had quenched. A defect's structure is a minimum from a search about one site. It needn't be the lowest there, nor its charge the stable one. The cell has one defect for about 100 O, and a uniform background cancels any charge. Its O are matched to the perfect film's by the least movement, which also names any vacant site, and a distance from the defect is from the nearest of that site and its H. r²SCAN and LAK are meta-GGAs, and HSE06 is a screened hybrid. A shift is a core electron's binding energy, as XPS sees it, less its element's mean in the perfect cell. An initial-state shift has no hole, and is that of the depth of r²SCAN's 1s level, for the metals too. A shift with the hole comes from the cost in total energy of taking an electron from one atom's O 1s, In 3d, Ga 2p or Zn 2p shell and out of the cell, while the valence electrons relax, without spin, and the atoms and the other core electrons are held. That cost less the 1s level's depth is set against its mean over eight O, or two atoms of that metal, drawn at random from the perfect cell, and the difference is added to the initial-state shift. A defect's cell is aligned with the perfect one on the levels of the half of the atoms that lie furthest from the defect. The atoms described are any hydroxyl's O, the nearest metal to any H on metal and, where electrons are trapped, the nearby metal or pair of metals whose spheres gain most s electrons in r²SCAN. Beside an H, those must also match the metals that hold the electrons in our DFT code. If that leaves no O or no metal, the most changed one is added, which is that within 4 Å whose 1s level the defect moves most, up or down. In, Ga and Zn count as bonded to O within 2.65, 2.35 and 2.5 Å, and to H within 2.45, 2.2 and 2.25, and H to O within 1.3. An initial-state shift can have the wrong sign beside a defect: in our first 450 or so defects, r²SCAN's hole added 0.4 to 1.0 eV at a hydroxyl, and took 0.3 to 1.0 eV from a metal with trapped electrons, 0.2 ± 0.1 from a hydride's metal and 0.1 ± 0.2 from an O beside a vacancy. Beside a charged defect that was alone, with no free carriers, the shifts would be roughly 0.2 eV higher for each positive charge and lower for each negative one, which can be 100% of them, and that isn't added. The few drawn atoms leave the zero of the shifts with a hole unsure by about 0.04 eV, or 8% of a shift of 0.5 eV. In five defects' cells, a cutoff of 600 eV or four k-points moved r²SCAN's shifts by at most 0.01 eV, or 2% of their mean size. Between gases, such shifts were within about 5% of those of PySCF with all electrons, though each metal had only two or three gases. No larger cell was tried, and no second code has repeated a film. Against hydroxyls' measured O 1s shifts in eight crystalline hydroxides and oxyhydroxides, r²SCAN's were 14% (0.16 eV) off on average, mostly too small, which passes our bar of 25%. LAK's and HSE06's were 12% off. In amorphous InGaZnO₄, ZnGa₂O₄ and ZnAl₂O₄, seven separations of O 1s from a metal's line, less the same in that metal's own oxide, were 92% (0.23 eV) off in r²SCAN, which misses that bar, though the sources themselves scatter by 0.1 to 0.3 eV. The shifts of metal–metal bonds in GaSe and InSe had the right sign and were 33% too small, but are too few for a test. No shift at a vacancy or a hydride was checked."], "members": [{"member": "cell 1, site 140", "note": "Its form leaves a lasting rearrangement of the film.", "r²SCAN": 0.0}, {"member": "cell 2, site 133", "r²SCAN": -1.0}, {"member": "cell 3, site 111", "r²SCAN": -1.0}, {"member": "cell 4, site 131", "r²SCAN": 1.0}, {"member": "cell 5, site 122", "r²SCAN": 0.0}, {"member": "cell 6, site 79", "r²SCAN": 0.0}, {"member": "cell 7, site 116", "note": "Its form leaves a lasting rearrangement of the film.", "r²SCAN": 1.0}, {"member": "cell 8, site 73", "r²SCAN": 0.0}]}, {"quantity": "the change from the perfect film in the mean initial-state shift of the O other than a hydroxyl's within 4 Å of the defect at charge +2, in eV", "methods_and_checks": ["Plane-wave PAW DFT in VASP 6.6.1, with the potentials In_d, Ga_d_GW, Zn, O and H, at 450 eV, in a periodic amorphous cell of about 72 metal atoms, made self-consistent at the one k-point (¼, ¼, ¼). Each run begins with a rough one in PBEsol, which in a charged cell gives a BRMIX warning, as it starts from neutral atoms. Every run is a single point at a structure that r²SCAN relaxed in our DFT code, in a cell that a learned potential had quenched. A defect's structure is a minimum from a search about one site. It needn't be the lowest there, nor its charge the stable one. The cell has one defect for about 100 O, and a uniform background cancels any charge. Its O are matched to the perfect film's by the least movement, which also names any vacant site, and a distance from the defect is from the nearest of that site and its H. r²SCAN and LAK are meta-GGAs, and HSE06 is a screened hybrid. A shift is a core electron's binding energy, as XPS sees it, less its element's mean in the perfect cell. An initial-state shift has no hole, and is that of the depth of r²SCAN's 1s level, for the metals too. A shift with the hole comes from the cost in total energy of taking an electron from one atom's O 1s, In 3d, Ga 2p or Zn 2p shell and out of the cell, while the valence electrons relax, without spin, and the atoms and the other core electrons are held. That cost less the 1s level's depth is set against its mean over eight O, or two atoms of that metal, drawn at random from the perfect cell, and the difference is added to the initial-state shift. A defect's cell is aligned with the perfect one on the levels of the half of the atoms that lie furthest from the defect. The atoms described are any hydroxyl's O, the nearest metal to any H on metal and, where electrons are trapped, the nearby metal or pair of metals whose spheres gain most s electrons in r²SCAN. Beside an H, those must also match the metals that hold the electrons in our DFT code. If that leaves no O or no metal, the most changed one is added, which is that within 4 Å whose 1s level the defect moves most, up or down. In, Ga and Zn count as bonded to O within 2.65, 2.35 and 2.5 Å, and to H within 2.45, 2.2 and 2.25, and H to O within 1.3. An initial-state shift can have the wrong sign beside a defect: in our first 450 or so defects, r²SCAN's hole added 0.4 to 1.0 eV at a hydroxyl, and took 0.3 to 1.0 eV from a metal with trapped electrons, 0.2 ± 0.1 from a hydride's metal and 0.1 ± 0.2 from an O beside a vacancy. Beside a charged defect that was alone, with no free carriers, the shifts would be roughly 0.2 eV higher for each positive charge and lower for each negative one, which can be 100% of them, and that isn't added. The few drawn atoms leave the zero of the shifts with a hole unsure by about 0.04 eV, or 8% of a shift of 0.5 eV. In five defects' cells, a cutoff of 600 eV or four k-points moved r²SCAN's shifts by at most 0.01 eV, or 2% of their mean size. Between gases, such shifts were within about 5% of those of PySCF with all electrons, though each metal had only two or three gases. No larger cell was tried, and no second code has repeated a film. Against hydroxyls' measured O 1s shifts in eight crystalline hydroxides and oxyhydroxides, r²SCAN's were 14% (0.16 eV) off on average, mostly too small, which passes our bar of 25%. LAK's and HSE06's were 12% off. In amorphous InGaZnO₄, ZnGa₂O₄ and ZnAl₂O₄, seven separations of O 1s from a metal's line, less the same in that metal's own oxide, were 92% (0.23 eV) off in r²SCAN, which misses that bar, though the sources themselves scatter by 0.1 to 0.3 eV. The shifts of metal–metal bonds in GaSe and InSe had the right sign and were 33% too small, but are too few for a test. No shift at a vacancy or a hydride was checked."], "members": [{"member": "cell 1, site 140", "r²SCAN": 0.13}, {"member": "cell 2, site 133", "note": "Its form relaxes to another structure in HSE06.", "r²SCAN": 0.16}, {"member": "cell 3, site 111", "r²SCAN": 0.29}, {"member": "cell 4, site 131", "r²SCAN": 0.21}, {"member": "cell 5, site 122", "r²SCAN": 0.14}, {"member": "cell 6, site 79", "r²SCAN": 0.17}, {"member": "cell 7, site 116", "r²SCAN": 0.16}, {"member": "cell 8, site 73", "r²SCAN": 0.16}]}, {"quantity": "the change from the perfect film in the number of the cell's O other than a hydroxyl's with an initial-state shift of over +0.8 eV at charge +2", "methods_and_checks": ["Plane-wave PAW DFT in VASP 6.6.1, with the potentials In_d, Ga_d_GW, Zn, O and H, at 450 eV, in a periodic amorphous cell of about 72 metal atoms, made self-consistent at the one k-point (¼, ¼, ¼). Each run begins with a rough one in PBEsol, which in a charged cell gives a BRMIX warning, as it starts from neutral atoms. Every run is a single point at a structure that r²SCAN relaxed in our DFT code, in a cell that a learned potential had quenched. A defect's structure is a minimum from a search about one site. It needn't be the lowest there, nor its charge the stable one. The cell has one defect for about 100 O, and a uniform background cancels any charge. Its O are matched to the perfect film's by the least movement, which also names any vacant site, and a distance from the defect is from the nearest of that site and its H. r²SCAN and LAK are meta-GGAs, and HSE06 is a screened hybrid. A shift is a core electron's binding energy, as XPS sees it, less its element's mean in the perfect cell. An initial-state shift has no hole, and is that of the depth of r²SCAN's 1s level, for the metals too. A shift with the hole comes from the cost in total energy of taking an electron from one atom's O 1s, In 3d, Ga 2p or Zn 2p shell and out of the cell, while the valence electrons relax, without spin, and the atoms and the other core electrons are held. That cost less the 1s level's depth is set against its mean over eight O, or two atoms of that metal, drawn at random from the perfect cell, and the difference is added to the initial-state shift. A defect's cell is aligned with the perfect one on the levels of the half of the atoms that lie furthest from the defect. The atoms described are any hydroxyl's O, the nearest metal to any H on metal and, where electrons are trapped, the nearby metal or pair of metals whose spheres gain most s electrons in r²SCAN. Beside an H, those must also match the metals that hold the electrons in our DFT code. If that leaves no O or no metal, the most changed one is added, which is that within 4 Å whose 1s level the defect moves most, up or down. In, Ga and Zn count as bonded to O within 2.65, 2.35 and 2.5 Å, and to H within 2.45, 2.2 and 2.25, and H to O within 1.3. An initial-state shift can have the wrong sign beside a defect: in our first 450 or so defects, r²SCAN's hole added 0.4 to 1.0 eV at a hydroxyl, and took 0.3 to 1.0 eV from a metal with trapped electrons, 0.2 ± 0.1 from a hydride's metal and 0.1 ± 0.2 from an O beside a vacancy. Beside a charged defect that was alone, with no free carriers, the shifts would be roughly 0.2 eV higher for each positive charge and lower for each negative one, which can be 100% of them, and that isn't added. The few drawn atoms leave the zero of the shifts with a hole unsure by about 0.04 eV, or 8% of a shift of 0.5 eV. In five defects' cells, a cutoff of 600 eV or four k-points moved r²SCAN's shifts by at most 0.01 eV, or 2% of their mean size. Between gases, such shifts were within about 5% of those of PySCF with all electrons, though each metal had only two or three gases. No larger cell was tried, and no second code has repeated a film. Against hydroxyls' measured O 1s shifts in eight crystalline hydroxides and oxyhydroxides, r²SCAN's were 14% (0.16 eV) off on average, mostly too small, which passes our bar of 25%. LAK's and HSE06's were 12% off. In amorphous InGaZnO₄, ZnGa₂O₄ and ZnAl₂O₄, seven separations of O 1s from a metal's line, less the same in that metal's own oxide, were 92% (0.23 eV) off in r²SCAN, which misses that bar, though the sources themselves scatter by 0.1 to 0.3 eV. The shifts of metal–metal bonds in GaSe and InSe had the right sign and were 33% too small, but are too few for a test. No shift at a vacancy or a hydride was checked."], "members": [{"member": "cell 1, site 140", "r²SCAN": 2.0}, {"member": "cell 2, site 133", "note": "Its form relaxes to another structure in HSE06.", "r²SCAN": 1.0}, {"member": "cell 3, site 111", "r²SCAN": 2.0}, {"member": "cell 4, site 131", "r²SCAN": 5.0}, {"member": "cell 5, site 122", "r²SCAN": 2.0}, {"member": "cell 6, site 79", "r²SCAN": 0.0}, {"member": "cell 7, site 116", "r²SCAN": 0.0}, {"member": "cell 8, site 73", "r²SCAN": 3.0}]}, {"quantity": "the Ga 2p shift of the nearest metal to an H on metal at charge 0, with the hole, in eV", "methods_and_checks": ["Plane-wave PAW DFT in VASP 6.6.1, with the potentials In_d, Ga_d_GW, Zn, O and H, at 450 eV, in a periodic amorphous cell of about 72 metal atoms, made self-consistent at the one k-point (¼, ¼, ¼). Each run begins with a rough one in PBEsol, which in a charged cell gives a BRMIX warning, as it starts from neutral atoms. Every run is a single point at a structure that r²SCAN relaxed in our DFT code, in a cell that a learned potential had quenched. A defect's structure is a minimum from a search about one site. It needn't be the lowest there, nor its charge the stable one. The cell has one defect for about 100 O, and a uniform background cancels any charge. Its O are matched to the perfect film's by the least movement, which also names any vacant site, and a distance from the defect is from the nearest of that site and its H. r²SCAN and LAK are meta-GGAs, and HSE06 is a screened hybrid. A shift is a core electron's binding energy, as XPS sees it, less its element's mean in the perfect cell. An initial-state shift has no hole, and is that of the depth of r²SCAN's 1s level, for the metals too. A shift with the hole comes from the cost in total energy of taking an electron from one atom's O 1s, In 3d, Ga 2p or Zn 2p shell and out of the cell, while the valence electrons relax, without spin, and the atoms and the other core electrons are held. That cost less the 1s level's depth is set against its mean over eight O, or two atoms of that metal, drawn at random from the perfect cell, and the difference is added to the initial-state shift. A defect's cell is aligned with the perfect one on the levels of the half of the atoms that lie furthest from the defect. The atoms described are any hydroxyl's O, the nearest metal to any H on metal and, where electrons are trapped, the nearby metal or pair of metals whose spheres gain most s electrons in r²SCAN. Beside an H, those must also match the metals that hold the electrons in our DFT code. If that leaves no O or no metal, the most changed one is added, which is that within 4 Å whose 1s level the defect moves most, up or down. In, Ga and Zn count as bonded to O within 2.65, 2.35 and 2.5 Å, and to H within 2.45, 2.2 and 2.25, and H to O within 1.3. An initial-state shift can have the wrong sign beside a defect: in our first 450 or so defects, r²SCAN's hole added 0.4 to 1.0 eV at a hydroxyl, and took 0.3 to 1.0 eV from a metal with trapped electrons, 0.2 ± 0.1 from a hydride's metal and 0.1 ± 0.2 from an O beside a vacancy. Beside a charged defect that was alone, with no free carriers, the shifts would be roughly 0.2 eV higher for each positive charge and lower for each negative one, which can be 100% of them, and that isn't added. The few drawn atoms leave the zero of the shifts with a hole unsure by about 0.04 eV, or 8% of a shift of 0.5 eV. In five defects' cells, a cutoff of 600 eV or four k-points moved r²SCAN's shifts by at most 0.01 eV, or 2% of their mean size. Between gases, such shifts were within about 5% of those of PySCF with all electrons, though each metal had only two or three gases. No larger cell was tried, and no second code has repeated a film. Against hydroxyls' measured O 1s shifts in eight crystalline hydroxides and oxyhydroxides, r²SCAN's were 14% (0.16 eV) off on average, mostly too small, which passes our bar of 25%. LAK's and HSE06's were 12% off. In amorphous InGaZnO₄, ZnGa₂O₄ and ZnAl₂O₄, seven separations of O 1s from a metal's line, less the same in that metal's own oxide, were 92% (0.23 eV) off in r²SCAN, which misses that bar, though the sources themselves scatter by 0.1 to 0.3 eV. The shifts of metal–metal bonds in GaSe and InSe had the right sign and were 33% too small, but are too few for a test. No shift at a vacancy or a hydride was checked."], "members": [{"member": "cell 1, site 140, Ga 47 (3 O and 1 H)", "note": "Its form leaves a lasting rearrangement of the film.", "r²SCAN": -0.3, "LAK": -0.3, "HSE06": -0.33}, {"member": "cell 1, site 140, Ga 65 (4 O and 1 H)", "note": "Its form leaves a lasting rearrangement of the film.", "r²SCAN": -0.43, "LAK": -0.41, "HSE06": -0.45}, {"member": "cell 2, site 133, Ga 50 (3 O and 1 H)", "r²SCAN": -0.06, "LAK": -0.09, "HSE06": -0.05}, {"member": "cell 3, site 111, Ga 54 (3 O and 1 H)", "r²SCAN": 0.13, "LAK": 0.12, "HSE06": 0.14}, {"member": "cell 3, site 111, Ga 66 (3 O and 1 H)", "r²SCAN": 0.04, "LAK": 0.03, "HSE06": 0.03}, {"member": "cell 4, site 131, Ga 51 (3 O and 1 H)", "r²SCAN": 0.0, "LAK": -0.01, "HSE06": -0.02}, {"member": "cell 5, site 122, Ga 66 (4 O and 1 H)", "r²SCAN": -0.33, "LAK": -0.29, "HSE06": -0.35}, {"member": "cell 7, site 116, Ga 60 (3 O and 1 H)", "note": "Its form leaves a lasting rearrangement of the film.", "r²SCAN": 0.23, "LAK": 0.23, "HSE06": 0.25}, {"member": "cell 8, site 73, Ga 62 (4 O and 1 H)", "r²SCAN": -0.22, "LAK": -0.21, "HSE06": -0.24}], "agreement": {"margin": 0.05, "all methods": {"on_each_member's_sign": {"agree": 6, "disagree": 0, "too_close_to_tell": 3}, "on_each_pair's_order": {"agree": 33, "disagree": 0, "too_close_to_tell": 3}}, "LAK against r²SCAN": {"on_each_member's_sign": {"agree": 7, "disagree": 0, "too_close_to_tell": 2}, "on_each_pair's_order": {"agree": 34, "disagree": 0, "too_close_to_tell": 2}, "mean_difference": 0.00111, "mean_absolute_difference_as_percent_of_the_mean_size": 7.5, "mean_absolute_difference_in_changes_between_members_as_percent_of_their_mean_size": 8.5}, "HSE06 against r²SCAN": {"on_each_member's_sign": {"agree": 6, "disagree": 0, "too_close_to_tell": 3}, "on_each_pair's_order": {"agree": 33, "disagree": 0, "too_close_to_tell": 3}, "mean_difference": -0.00889, "mean_absolute_difference_as_percent_of_the_mean_size": 9.2, "mean_absolute_difference_in_changes_between_members_as_percent_of_their_mean_size": 7.3}}}, {"quantity": "the Ga 2p shift of the nearest metal to an H on metal at charge +2, with the hole, in eV", "methods_and_checks": ["Plane-wave PAW DFT in VASP 6.6.1, with the potentials In_d, Ga_d_GW, Zn, O and H, at 450 eV, in a periodic amorphous cell of about 72 metal atoms, made self-consistent at the one k-point (¼, ¼, ¼). Each run begins with a rough one in PBEsol, which in a charged cell gives a BRMIX warning, as it starts from neutral atoms. Every run is a single point at a structure that r²SCAN relaxed in our DFT code, in a cell that a learned potential had quenched. A defect's structure is a minimum from a search about one site. It needn't be the lowest there, nor its charge the stable one. The cell has one defect for about 100 O, and a uniform background cancels any charge. Its O are matched to the perfect film's by the least movement, which also names any vacant site, and a distance from the defect is from the nearest of that site and its H. r²SCAN and LAK are meta-GGAs, and HSE06 is a screened hybrid. A shift is a core electron's binding energy, as XPS sees it, less its element's mean in the perfect cell. An initial-state shift has no hole, and is that of the depth of r²SCAN's 1s level, for the metals too. A shift with the hole comes from the cost in total energy of taking an electron from one atom's O 1s, In 3d, Ga 2p or Zn 2p shell and out of the cell, while the valence electrons relax, without spin, and the atoms and the other core electrons are held. That cost less the 1s level's depth is set against its mean over eight O, or two atoms of that metal, drawn at random from the perfect cell, and the difference is added to the initial-state shift. A defect's cell is aligned with the perfect one on the levels of the half of the atoms that lie furthest from the defect. The atoms described are any hydroxyl's O, the nearest metal to any H on metal and, where electrons are trapped, the nearby metal or pair of metals whose spheres gain most s electrons in r²SCAN. Beside an H, those must also match the metals that hold the electrons in our DFT code. If that leaves no O or no metal, the most changed one is added, which is that within 4 Å whose 1s level the defect moves most, up or down. In, Ga and Zn count as bonded to O within 2.65, 2.35 and 2.5 Å, and to H within 2.45, 2.2 and 2.25, and H to O within 1.3. An initial-state shift can have the wrong sign beside a defect: in our first 450 or so defects, r²SCAN's hole added 0.4 to 1.0 eV at a hydroxyl, and took 0.3 to 1.0 eV from a metal with trapped electrons, 0.2 ± 0.1 from a hydride's metal and 0.1 ± 0.2 from an O beside a vacancy. Beside a charged defect that was alone, with no free carriers, the shifts would be roughly 0.2 eV higher for each positive charge and lower for each negative one, which can be 100% of them, and that isn't added. The few drawn atoms leave the zero of the shifts with a hole unsure by about 0.04 eV, or 8% of a shift of 0.5 eV. In five defects' cells, a cutoff of 600 eV or four k-points moved r²SCAN's shifts by at most 0.01 eV, or 2% of their mean size. Between gases, such shifts were within about 5% of those of PySCF with all electrons, though each metal had only two or three gases. No larger cell was tried, and no second code has repeated a film. Against hydroxyls' measured O 1s shifts in eight crystalline hydroxides and oxyhydroxides, r²SCAN's were 14% (0.16 eV) off on average, mostly too small, which passes our bar of 25%. LAK's and HSE06's were 12% off. In amorphous InGaZnO₄, ZnGa₂O₄ and ZnAl₂O₄, seven separations of O 1s from a metal's line, less the same in that metal's own oxide, were 92% (0.23 eV) off in r²SCAN, which misses that bar, though the sources themselves scatter by 0.1 to 0.3 eV. The shifts of metal–metal bonds in GaSe and InSe had the right sign and were 33% too small, but are too few for a test. No shift at a vacancy or a hydride was checked."], "members": [{"member": "cell 1, site 140, Ga 47 (3 O and 1 H)", "r²SCAN": 0.17, "LAK": 0.19, "HSE06": 0.15}, {"member": "cell 2, site 133, Ga 50 (3 O and 1 H)", "note": "Its form relaxes to another structure in HSE06.", "r²SCAN": 0.14, "LAK": 0.11, "HSE06": 0.17}, {"member": "cell 3, site 111, Ga 54 (3 O and 1 H)", "r²SCAN": 0.78, "LAK": 0.77, "HSE06": 0.84}, {"member": "cell 4, site 131, Ga 51 (3 O and 1 H)", "r²SCAN": 0.23, "LAK": 0.21, "HSE06": 0.23}, {"member": "cell 5, site 122, Ga 66 (4 O and 1 H)", "r²SCAN": 0.14, "LAK": 0.19, "HSE06": 0.15}, {"member": "cell 7, site 116, Ga 60 (4 O and 1 H)", "r²SCAN": 0.66, "LAK": 0.68, "HSE06": 0.72}, {"member": "cell 8, site 73, Ga 62 (3 O and 1 H)", "r²SCAN": 0.14, "LAK": 0.13, "HSE06": 0.12}], "agreement": {"margin": 0.05, "all methods": {"on_each_member's_sign": {"agree": 7, "disagree": 0}, "on_each_pair's_order": {"agree": 13, "disagree": 0, "too_close_to_tell": 8}}, "LAK against r²SCAN": {"on_each_member's_sign": {"agree": 7, "disagree": 0}, "on_each_pair's_order": {"agree": 13, "disagree": 0, "too_close_to_tell": 8}, "mean_difference": 0.00286, "mean_absolute_difference_as_percent_of_the_mean_size": 7.1, "mean_absolute_difference_in_changes_between_members_as_percent_of_their_mean_size": 11.5}, "HSE06 against r²SCAN": {"on_each_member's_sign": {"agree": 7, "disagree": 0}, "on_each_pair's_order": {"agree": 15, "disagree": 0, "too_close_to_tell": 6}, "mean_difference": 0.0171, "mean_absolute_difference_as_percent_of_the_mean_size": 8.8, "mean_absolute_difference_in_changes_between_members_as_percent_of_their_mean_size": 14.1}}}, {"quantity": "the O 1s shift of the most changed O within 4 Å at charge 0, with the hole, in eV", "methods_and_checks": ["Plane-wave PAW DFT in VASP 6.6.1, with the potentials In_d, Ga_d_GW, Zn, O and H, at 450 eV, in a periodic amorphous cell of about 72 metal atoms, made self-consistent at the one k-point (¼, ¼, ¼). Each run begins with a rough one in PBEsol, which in a charged cell gives a BRMIX warning, as it starts from neutral atoms. Every run is a single point at a structure that r²SCAN relaxed in our DFT code, in a cell that a learned potential had quenched. A defect's structure is a minimum from a search about one site. It needn't be the lowest there, nor its charge the stable one. The cell has one defect for about 100 O, and a uniform background cancels any charge. Its O are matched to the perfect film's by the least movement, which also names any vacant site, and a distance from the defect is from the nearest of that site and its H. r²SCAN and LAK are meta-GGAs, and HSE06 is a screened hybrid. A shift is a core electron's binding energy, as XPS sees it, less its element's mean in the perfect cell. An initial-state shift has no hole, and is that of the depth of r²SCAN's 1s level, for the metals too. A shift with the hole comes from the cost in total energy of taking an electron from one atom's O 1s, In 3d, Ga 2p or Zn 2p shell and out of the cell, while the valence electrons relax, without spin, and the atoms and the other core electrons are held. That cost less the 1s level's depth is set against its mean over eight O, or two atoms of that metal, drawn at random from the perfect cell, and the difference is added to the initial-state shift. A defect's cell is aligned with the perfect one on the levels of the half of the atoms that lie furthest from the defect. The atoms described are any hydroxyl's O, the nearest metal to any H on metal and, where electrons are trapped, the nearby metal or pair of metals whose spheres gain most s electrons in r²SCAN. Beside an H, those must also match the metals that hold the electrons in our DFT code. If that leaves no O or no metal, the most changed one is added, which is that within 4 Å whose 1s level the defect moves most, up or down. In, Ga and Zn count as bonded to O within 2.65, 2.35 and 2.5 Å, and to H within 2.45, 2.2 and 2.25, and H to O within 1.3. An initial-state shift can have the wrong sign beside a defect: in our first 450 or so defects, r²SCAN's hole added 0.4 to 1.0 eV at a hydroxyl, and took 0.3 to 1.0 eV from a metal with trapped electrons, 0.2 ± 0.1 from a hydride's metal and 0.1 ± 0.2 from an O beside a vacancy. Beside a charged defect that was alone, with no free carriers, the shifts would be roughly 0.2 eV higher for each positive charge and lower for each negative one, which can be 100% of them, and that isn't added. The few drawn atoms leave the zero of the shifts with a hole unsure by about 0.04 eV, or 8% of a shift of 0.5 eV. In five defects' cells, a cutoff of 600 eV or four k-points moved r²SCAN's shifts by at most 0.01 eV, or 2% of their mean size. Between gases, such shifts were within about 5% of those of PySCF with all electrons, though each metal had only two or three gases. No larger cell was tried, and no second code has repeated a film. Against hydroxyls' measured O 1s shifts in eight crystalline hydroxides and oxyhydroxides, r²SCAN's were 14% (0.16 eV) off on average, mostly too small, which passes our bar of 25%. LAK's and HSE06's were 12% off. In amorphous InGaZnO₄, ZnGa₂O₄ and ZnAl₂O₄, seven separations of O 1s from a metal's line, less the same in that metal's own oxide, were 92% (0.23 eV) off in r²SCAN, which misses that bar, though the sources themselves scatter by 0.1 to 0.3 eV. The shifts of metal–metal bonds in GaSe and InSe had the right sign and were 33% too small, but are too few for a test. No shift at a vacancy or a hydride was checked."], "members": [{"member": "cell 1, site 140, O 118 (In3Ga)", "note": "Its form leaves a lasting rearrangement of the film.", "r²SCAN": -0.35, "LAK": -0.37, "HSE06": -0.36}, {"member": "cell 2, site 133, O 136 (InGa3)", "r²SCAN": 0.37, "LAK": 0.35, "HSE06": 0.38}, {"member": "cell 3, site 111, O 165 (InGa3)", "r²SCAN": 0.39, "LAK": 0.4, "HSE06": 0.39}, {"member": "cell 4, site 131, O 140 (In2Ga)", "r²SCAN": -0.33, "LAK": -0.34, "HSE06": -0.35}, {"member": "cell 5, site 122, O 81 (In2Ga2)", "r²SCAN": -0.52, "LAK": -0.53, "HSE06": -0.54}, {"member": "cell 6, site 79, O 88 (In4)", "r²SCAN": -0.42, "LAK": -0.43, "HSE06": -0.43}, {"member": "cell 7, site 116, O 151 (Ga3)", "note": "Its form leaves a lasting rearrangement of the film.", "r²SCAN": 1.01, "LAK": 1.03, "HSE06": 1.03}, {"member": "cell 8, site 73, O 170 (InGa2)", "r²SCAN": -0.28, "LAK": -0.28, "HSE06": -0.3}], "agreement": {"margin": 0.05, "all methods": {"on_each_member's_sign": {"agree": 8, "disagree": 0}, "on_each_pair's_order": {"agree": 25, "disagree": 0, "too_close_to_tell": 3}}, "LAK against r²SCAN": {"on_each_member's_sign": {"agree": 8, "disagree": 0}, "on_each_pair's_order": {"agree": 25, "disagree": 0, "too_close_to_tell": 3}, "mean_difference": -0.005, "mean_absolute_difference_as_percent_of_the_mean_size": 2.7, "mean_absolute_difference_in_changes_between_members_as_percent_of_their_mean_size": 2.7}, "HSE06 against r²SCAN": {"on_each_member's_sign": {"agree": 8, "disagree": 0}, "on_each_pair's_order": {"agree": 25, "disagree": 0, "too_close_to_tell": 3}, "mean_difference": -0.00625, "mean_absolute_difference_as_percent_of_the_mean_size": 3.0, "mean_absolute_difference_in_changes_between_members_as_percent_of_their_mean_size": 2.9}}}, {"quantity": "the O 1s shift of a hydroxyl's O at charge +2, with the hole, in eV", "methods_and_checks": ["Plane-wave PAW DFT in VASP 6.6.1, with the potentials In_d, Ga_d_GW, Zn, O and H, at 450 eV, in a periodic amorphous cell of about 72 metal atoms, made self-consistent at the one k-point (¼, ¼, ¼). Each run begins with a rough one in PBEsol, which in a charged cell gives a BRMIX warning, as it starts from neutral atoms. Every run is a single point at a structure that r²SCAN relaxed in our DFT code, in a cell that a learned potential had quenched. A defect's structure is a minimum from a search about one site. It needn't be the lowest there, nor its charge the stable one. The cell has one defect for about 100 O, and a uniform background cancels any charge. Its O are matched to the perfect film's by the least movement, which also names any vacant site, and a distance from the defect is from the nearest of that site and its H. r²SCAN and LAK are meta-GGAs, and HSE06 is a screened hybrid. A shift is a core electron's binding energy, as XPS sees it, less its element's mean in the perfect cell. An initial-state shift has no hole, and is that of the depth of r²SCAN's 1s level, for the metals too. A shift with the hole comes from the cost in total energy of taking an electron from one atom's O 1s, In 3d, Ga 2p or Zn 2p shell and out of the cell, while the valence electrons relax, without spin, and the atoms and the other core electrons are held. That cost less the 1s level's depth is set against its mean over eight O, or two atoms of that metal, drawn at random from the perfect cell, and the difference is added to the initial-state shift. A defect's cell is aligned with the perfect one on the levels of the half of the atoms that lie furthest from the defect. The atoms described are any hydroxyl's O, the nearest metal to any H on metal and, where electrons are trapped, the nearby metal or pair of metals whose spheres gain most s electrons in r²SCAN. Beside an H, those must also match the metals that hold the electrons in our DFT code. If that leaves no O or no metal, the most changed one is added, which is that within 4 Å whose 1s level the defect moves most, up or down. In, Ga and Zn count as bonded to O within 2.65, 2.35 and 2.5 Å, and to H within 2.45, 2.2 and 2.25, and H to O within 1.3. An initial-state shift can have the wrong sign beside a defect: in our first 450 or so defects, r²SCAN's hole added 0.4 to 1.0 eV at a hydroxyl, and took 0.3 to 1.0 eV from a metal with trapped electrons, 0.2 ± 0.1 from a hydride's metal and 0.1 ± 0.2 from an O beside a vacancy. Beside a charged defect that was alone, with no free carriers, the shifts would be roughly 0.2 eV higher for each positive charge and lower for each negative one, which can be 100% of them, and that isn't added. The few drawn atoms leave the zero of the shifts with a hole unsure by about 0.04 eV, or 8% of a shift of 0.5 eV. In five defects' cells, a cutoff of 600 eV or four k-points moved r²SCAN's shifts by at most 0.01 eV, or 2% of their mean size. Between gases, such shifts were within about 5% of those of PySCF with all electrons, though each metal had only two or three gases. No larger cell was tried, and no second code has repeated a film. Against hydroxyls' measured O 1s shifts in eight crystalline hydroxides and oxyhydroxides, r²SCAN's were 14% (0.16 eV) off on average, mostly too small, which passes our bar of 25%. LAK's and HSE06's were 12% off. In amorphous InGaZnO₄, ZnGa₂O₄ and ZnAl₂O₄, seven separations of O 1s from a metal's line, less the same in that metal's own oxide, were 92% (0.23 eV) off in r²SCAN, which misses that bar, though the sources themselves scatter by 0.1 to 0.3 eV. The shifts of metal–metal bonds in GaSe and InSe had the right sign and were 33% too small, but are too few for a test. No shift at a vacancy or a hydride was checked."], "members": [{"member": "cell 1, site 140, O 150 (InGa)", "r²SCAN": 1.63, "LAK": 1.75, "HSE06": 1.63}, {"member": "cell 2, site 133, O 164 (Ga2)", "note": "Its form relaxes to another structure in HSE06.", "r²SCAN": 1.66, "LAK": 1.78, "HSE06": 1.67}, {"member": "cell 3, site 111, O 164 (InGa)", "r²SCAN": 1.39, "LAK": 1.54, "HSE06": 1.39}, {"member": "cell 4, site 131, O 150 (In3)", "r²SCAN": 1.47, "LAK": 1.63, "HSE06": 1.48}, {"member": "cell 5, site 122, O 86 (In2Ga)", "r²SCAN": 1.22, "LAK": 1.32, "HSE06": 1.21}, {"member": "cell 6, site 79, O 168 (InGa)", "r²SCAN": 1.65, "LAK": 1.78, "HSE06": 1.68}, {"member": "cell 7, site 116, O 124 (Ga2)", "r²SCAN": 1.67, "LAK": 1.8, "HSE06": 1.68}, {"member": "cell 8, site 73, O 106 (In3)", "r²SCAN": 1.18, "LAK": 1.34, "HSE06": 1.16}], "agreement": {"margin": 0.05, "all methods": {"on_each_member's_sign": {"agree": 8, "disagree": 0}, "on_each_pair's_order": {"agree": 21, "disagree": 0, "too_close_to_tell": 7}}, "LAK against r²SCAN": {"on_each_member's_sign": {"agree": 8, "disagree": 0}, "on_each_pair's_order": {"agree": 21, "disagree": 0, "too_close_to_tell": 7}, "mean_difference": 0.134, "mean_absolute_difference_as_percent_of_the_mean_size": 9.0, "mean_absolute_difference_in_changes_between_members_as_percent_of_their_mean_size": 10.8}, "HSE06 against r²SCAN": {"on_each_member's_sign": {"agree": 8, "disagree": 0}, "on_each_pair's_order": {"agree": 21, "disagree": 0, "too_close_to_tell": 7}, "mean_difference": 0.00375, "mean_absolute_difference_as_percent_of_the_mean_size": 0.8, "mean_absolute_difference_in_changes_between_members_as_percent_of_their_mean_size": 7.5}}}, {"quantity": "the In 3d shift of the nearest metal to an H on metal at charge 0, with the hole, in eV", "methods_and_checks": ["Plane-wave PAW DFT in VASP 6.6.1, with the potentials In_d, Ga_d_GW, Zn, O and H, at 450 eV, in a periodic amorphous cell of about 72 metal atoms, made self-consistent at the one k-point (¼, ¼, ¼). Each run begins with a rough one in PBEsol, which in a charged cell gives a BRMIX warning, as it starts from neutral atoms. Every run is a single point at a structure that r²SCAN relaxed in our DFT code, in a cell that a learned potential had quenched. A defect's structure is a minimum from a search about one site. It needn't be the lowest there, nor its charge the stable one. The cell has one defect for about 100 O, and a uniform background cancels any charge. Its O are matched to the perfect film's by the least movement, which also names any vacant site, and a distance from the defect is from the nearest of that site and its H. r²SCAN and LAK are meta-GGAs, and HSE06 is a screened hybrid. A shift is a core electron's binding energy, as XPS sees it, less its element's mean in the perfect cell. An initial-state shift has no hole, and is that of the depth of r²SCAN's 1s level, for the metals too. A shift with the hole comes from the cost in total energy of taking an electron from one atom's O 1s, In 3d, Ga 2p or Zn 2p shell and out of the cell, while the valence electrons relax, without spin, and the atoms and the other core electrons are held. That cost less the 1s level's depth is set against its mean over eight O, or two atoms of that metal, drawn at random from the perfect cell, and the difference is added to the initial-state shift. A defect's cell is aligned with the perfect one on the levels of the half of the atoms that lie furthest from the defect. The atoms described are any hydroxyl's O, the nearest metal to any H on metal and, where electrons are trapped, the nearby metal or pair of metals whose spheres gain most s electrons in r²SCAN. Beside an H, those must also match the metals that hold the electrons in our DFT code. If that leaves no O or no metal, the most changed one is added, which is that within 4 Å whose 1s level the defect moves most, up or down. In, Ga and Zn count as bonded to O within 2.65, 2.35 and 2.5 Å, and to H within 2.45, 2.2 and 2.25, and H to O within 1.3. An initial-state shift can have the wrong sign beside a defect: in our first 450 or so defects, r²SCAN's hole added 0.4 to 1.0 eV at a hydroxyl, and took 0.3 to 1.0 eV from a metal with trapped electrons, 0.2 ± 0.1 from a hydride's metal and 0.1 ± 0.2 from an O beside a vacancy. Beside a charged defect that was alone, with no free carriers, the shifts would be roughly 0.2 eV higher for each positive charge and lower for each negative one, which can be 100% of them, and that isn't added. The few drawn atoms leave the zero of the shifts with a hole unsure by about 0.04 eV, or 8% of a shift of 0.5 eV. In five defects' cells, a cutoff of 600 eV or four k-points moved r²SCAN's shifts by at most 0.01 eV, or 2% of their mean size. Between gases, such shifts were within about 5% of those of PySCF with all electrons, though each metal had only two or three gases. No larger cell was tried, and no second code has repeated a film. Against hydroxyls' measured O 1s shifts in eight crystalline hydroxides and oxyhydroxides, r²SCAN's were 14% (0.16 eV) off on average, mostly too small, which passes our bar of 25%. LAK's and HSE06's were 12% off. In amorphous InGaZnO₄, ZnGa₂O₄ and ZnAl₂O₄, seven separations of O 1s from a metal's line, less the same in that metal's own oxide, were 92% (0.23 eV) off in r²SCAN, which misses that bar, though the sources themselves scatter by 0.1 to 0.3 eV. The shifts of metal–metal bonds in GaSe and InSe had the right sign and were 33% too small, but are too few for a test. No shift at a vacancy or a hydride was checked."], "members": [{"member": "cell 2, site 133, In 10 (6 O and 1 H)", "r²SCAN": 0.25, "LAK": 0.3, "HSE06": 0.24}, {"member": "cell 4, site 131, In 29 (4 O and 2 H)", "r²SCAN": -0.14, "LAK": -0.14, "HSE06": -0.17}, {"member": "cell 5, site 122, In 32 (4 O and 1 H)", "r²SCAN": 0.13, "LAK": 0.13, "HSE06": 0.16}, {"member": "cell 6, site 79, In 29 (4 O and 1 H)", "r²SCAN": -0.19, "LAK": -0.2, "HSE06": -0.2}, {"member": "cell 6, site 79, In 8 (4 O and 1 H)", "r²SCAN": 0.08, "LAK": 0.07, "HSE06": 0.1}, {"member": "cell 7, site 116, In 15 (5 O and 1 H)", "note": "Its form leaves a lasting rearrangement of the film.", "r²SCAN": -0.32, "LAK": -0.34, "HSE06": -0.35}, {"member": "cell 8, site 73, In 16 (4 O and 1 H)", "r²SCAN": -0.01, "LAK": -0.05, "HSE06": -0.02}], "agreement": {"margin": 0.05, "all methods": {"on_each_member's_sign": {"agree": 6, "disagree": 0, "too_close_to_tell": 1}, "on_each_pair's_order": {"agree": 19, "disagree": 0, "too_close_to_tell": 2}}, "LAK against r²SCAN": {"on_each_member's_sign": {"agree": 6, "disagree": 0, "too_close_to_tell": 1}, "on_each_pair's_order": {"agree": 19, "disagree": 0, "too_close_to_tell": 2}, "mean_difference": -0.00429, "mean_absolute_difference_as_percent_of_the_mean_size": 11.6, "mean_absolute_difference_in_changes_between_members_as_percent_of_their_mean_size": 12.5}, "HSE06 against r²SCAN": {"on_each_member's_sign": {"agree": 6, "disagree": 0, "too_close_to_tell": 1}, "on_each_pair's_order": {"agree": 19, "disagree": 0, "too_close_to_tell": 2}, "mean_difference": -0.00571, "mean_absolute_difference_as_percent_of_the_mean_size": 12.5, "mean_absolute_difference_in_changes_between_members_as_percent_of_their_mean_size": 10.9}}}]}